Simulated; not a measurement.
{"formula": "Mg6GaSn", "space_group": "Amm2", "property": "optical response and colour of a metal", "method": {"name": "r²SCAN", "program": "dft", "known_error": "In our tests on 21 metals, its reflectance near 633 nm missed the measured one by 4 percentage points in the median, but by 19 to 28 in copper, TiN and AuAl₂, and in an earlier test by 38 in VN."}, "notes": ["The spectrum is that of independent particles, without local fields or spin–orbit coupling. The free electrons' damping isn't calculated, but taken as 0.1 eV. The transitions between bands are smeared by 0.1 eV, and their lifetimes, which would smooth peaks and dips, are left out.", "A reflectance is a flat surface's at normal incidence, and the colour is that of its mirror reflection in daylight. They and ε are means over polarisations. The film is free-standing and has that mean ε, and the sunlight is AM1.5G. The sphere is far smaller than the wavelength, and a value for a range is a mean over photon energy.", "The lowest plasmon is taken as the first energy at which ε₁ rises through zero with an ε₂ under 2, or under 5 if that zero is sharp. The strongest peak of energy loss can lie far higher. Over 8 eV ε₁ often grazes zero, so the plasmon can be many eV wide, and another zero could have counted. Its energy hasn't been tested against measurement."], "caution": "The crystal's structure or ground state is in some doubt; see the notes after the results.", "structure": {"cell": {"a": 5.043, "b": 6.408, "c": 10.704}, "sites": [["Mg", "2a", 0, 0, 0], ["Mg", "2a", 0, 0, 0.4985], ["Mg", "4d", 0, 0.2416, 0.2467], ["Mg", "4e", 0.5, 0.2503, 0.9178], ["Ga", "2b", 0.5, 0, 0.1658], ["Sn", "2b", 0.5, 0, 0.6685]], "relaxed_in": "r²SCAN", "starting_structure": "a calculated one from the Alexandria database"}, "values": {"unscreened_plasma_energy_of_free_electrons_eV": 6.37, "least_unscreened_plasma_energy_over_polarisations_eV": 5.75, "polarisation_of_plasmon_and_onset": "along a", "lowest_plasmon_eV": 12.01, "interband_onset_eV": null, "reflectance_percent": {"450 nm": 84, "550 nm": 83, "633 nm": 84, "650 nm": 84}, "permittivity_at_633_nm": {"ε1": -33, "ε2": 22}, "interband_ε2": {"0.5 eV": 120, "0.75 eV": 104, "1 eV": 74, "1.25 eV": 59, "1.5 eV": 40, "2 eV": 20, "3 eV": 6.1, "5 eV": 1.1}, "plasmonic_quality_−ε1/ε2_at_633_nm": 1.5, "colour_CIELAB": {"L*": 93, "a*": 0, "b*": 0, "C*": 0}, "sunlight_absorbed_by_an_opaque_piece_percent": 16, "daylight_through_a_10_nm_film_percent": 15, "width_of_hyperbolic_range_eV": 0.0, "absorption_of_a_small_sphere_in_water_um2_per_um3": {"400 to 700 nm": 6.1, "700 to 1350 nm": 1.7}, "mean_interband_ε2_from_800_to_2500_nm": 76}, "ground_state": {"method": "r²SCAN", "program": "dft", "energy_above_hull_meV_per_atom": 111, "magnetic_order": "none"}, "notes_on_the_results": {"notes": ["The free electrons' plasma energy is 6.37 eV (7.0 along a, 5.7 along b and 6.3 along c). The plasmon is given for light polarised along a, where the crystal conducts best. With the transitions between bands, the lowest plasmon lies at 12.01 eV, where that polarisation's ε₁ rises through zero and ε₂, with the free electrons' part, is 0.11.", "For light polarised along a, the ε₂ of the transitions between bands is already over 1 at 0.3 eV, the lowest energy that is looked at, so no onset is given. A clear window, in which it stays under 1 just above the plasmon, is looked for only where the plasmon lies under 5 eV.", "At 633 nm, depending on the polarisation, it reflects 85% along a, 84% along b and 83% along c, a contrast of 3 points by the unrounded values.", "The absorption of a small sphere of it in water has no strong, clear peak between 0.5 and 5 eV, but rises to 124 μm² per μm³ by 5 eV. The sphere's plasmon needs ε₁ near −3.5 and a small ε₂.", "The remaining notes are on the crystal's structure and ground state.", "Another structure of this formula, one from Alexandria in space group P4/mmm, lies 63 meV per atom below the crystal."]}, "run_times": {"this_property": ["r²SCAN single point with independent-particle optics (8 atoms, 360 k-points, 180-point k-mesh for the optics, 98 bands, k·p interpolation between the k-points): 2.4 min on 4 vCPUs (Intel Xeon)."]}}